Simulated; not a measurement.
{"formula": "CuAsO4", "space_group": "I-4", "property": "relaxed structure and formation energy", "method": {"name": "r²SCAN", "program": "dft", "known_error": "On oxides and halides in our tests, it missed measured formation enthalpies by 0.07 eV per atom and volumes by 1% on average. Its competing phases and elements may have used any of our builds. Put on one zero, their energies agreed within 0.13 meV per atom in nine of ten, but about one magnetic run in fifty ended in another state."}, "notes": ["A learned potential took the relaxation's first steps, and DFT finished it. No distortion of lower symmetry was looked for, except any that an order of spins or orbitals brings, so the crystal may be unstable against one.", "The hull is built from a list of measured and predicted phases of these elements, in the same method. Most of those were relaxed by a learned potential and then loosely by DFT, which in a few left the potential's cell as it was.", "In our tests the cohesive energies of 22 transition metals missed by 0.4 eV per atom on average, and a compound carries its elements' errors in proportion.", "The formation energy is relative to fcc Cu, black As (not its usual form) and O₂ molecules.", "In our tests on oxides and fluorides of Cu or Ag that is beyond divalent, the gap in r²SCAN was typically 45 to 65% narrower than HSE06's, which may itself be too wide."], "caution": "Some of these results are doubtful; see the notes after them.", "structure": {"cell": {"a": 5.628, "c": 4.828}, "sites": [["Cu", "2a", 0, 0, 0], ["As", "2c", 0, 0.5, 0.25], ["O", "8g", 0.132, 0.2944, 0.043]], "relaxed_in": "r²SCAN", "before_relaxation": {"source": "a calculated one from the Alexandria database", "space_group": "I-4", "cell": {"a": 5.719, "c": 5.011}, "sites": [["Cu", "2a", 0, 0, 0], ["As", "2c", 0, 0.5, 0.25], ["O", "8g", 0.1353, 0.2923, 0.0505]]}}, "values": {"formation_energy_eV_per_atom": -0.896, "energy_above_hull_meV_per_atom": 124, "cohesive_energy_eV_per_atom": 3.92, "band_gap_eV": 1.0, "gap_is_direct": false, "least_direct_gap_eV": 1.24, "density_g_per_cm3": 4.4, "volume_Å3_per_atom": 12.74, "magnetic_order": "none", "dimensions_of_bonding": 3, "is_polar": false, "nearest_neighbours_Å": {"As–O": 1.7, "Cu–O": 1.83}, "neighbours": {"Cu": "4 O at 1.83 Å [CuO₄ square]", "As": "4 O at 1.70 Å [AsO₄ tetrahedron]", "O": "1 As at 1.70 Å and 1 Cu at 1.83 Å (As–O–Cu 120°)"}, "lowest_mixture_of_other_formulas": [{"formula": "Cu3(AsO4)2", "space_group": "P-1", "share_of_atoms": 0.542, "formation_energy_eV_per_atom": -1.077, "structure_is_from": "the Materials Project"}, {"formula": "CuAs2O6", "space_group": "C2/m", "share_of_atoms": 0.375, "formation_energy_eV_per_atom": -1.157, "structure_is_from": "Alexandria"}, {"formula": "O2", "space_group": "C2/m", "share_of_atoms": 0.083, "formation_energy_eV_per_atom": -0.028, "structure_is_from": "the Materials Project"}], "energy_above_that_mixture_meV_per_atom": 124}, "notes_on_the_results": {"notes": ["Through its 4 O, Cu shares corners with 4 As. Through its 4 O, As shares corners with 4 Cu.", "Another structure of this formula, one built by analogy with a form of AuAsO₄, in space group C2/c, lies 66 meV per atom below the crystal. That structure has a formation energy of −0.963 eV per atom and 13.5 Å³ per atom, and is listed with 12 atoms in its primitive cell. On its own mesh of k-points, that structure's gap is 1.3 eV in r²SCAN.", "No lower state came from starting with parallel or opposed spins.", "The band gap is indirect, from the zone-boundary point k = (1, 0, 0) to a point near k = (0.07, 0.44, 0). The least direct gap lies at a point near k = (0.04, 0.63, 0). Here k is in the reciprocal axes of the conventional cell."]}, "run_times": {"relaxation_and_ground_state": ["The learned potential PET-MAD, first guess at the structure, which DFT may not use (6 atoms): 15 s on 4 vCPUs (Intel Xeon).", "r²SCAN single point, 5 runs: from 4 s (6 atoms, 128 k-points, light settings) to 25 s (12 atoms, 64 k-points, spin-polarised, light settings) on 4 vCPUs (Intel Xeon), summing to 51 s.", "r²SCAN relaxation (6 atoms, 6×6×6 k-mesh, 6 steps): 11 s on 4 vCPUs (Intel Xeon).", "r²SCAN single point with band energies, 3 runs (6 atoms, 108 k-points): from 7 s (bands at 17 k-points) to 11 s (bands at 131 k-points) on 4 vCPUs (Intel Xeon), summing to 26 s.", "Together these used 6.9 vCPU-minutes."]}}